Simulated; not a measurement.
{"formula": "RbSr2USe5", "space_group": "Immm", "property": "magnetic ordering temperature, exchange couplings and magnons", "method": {"name": "r²SCAN linear response, with a classical Monte Carlo", "program": "The DFT code and UppASD 6.0.2", "known_error": "Our tests had too few crystals with such spins to give its error."}, "notes": ["These values belong to the calculated collinear order, which may well not be the real one, and another order would have others.", "The spins are turned slightly, with all the electrons free to relax, and the energy is mapped on E = −Σ J e·e over pairs of unit vectors, so a positive J favours parallel spins.", "The response is on a k-mesh of 60 points, with 192 empty bands and a smearing of 0.05 eV.", "The Curie–Weiss temperature is much rougher than an ordering temperature, and can have the wrong sign where couplings compete.", "With the same couplings, quantum spins S would have mean-field and Curie–Weiss temperatures (S + 1)/S times as large as these classical ones.", "The remaining notes are on the crystal's structure and ground state.", "A partly filled 5f shell has several states in r²SCAN, and a calculation can end in one that is up to 0.1 eV per atom above the lowest, with another gap and another ranking of the magnetic orders.", "The ground state's moments on uranium are the spins alone, without the orbital moments that spin–orbit coupling brings. The real moments on uranium, and their order, may be quite different, or they may vanish.", "r²SCAN puts the filled 5f levels of uranium too high and the empty ones too low, so the real gap may be much wider than r²SCAN's.", "With spin–orbit coupling a gap in r²SCAN+rVV10 is usually too narrow, so it needn't be nearer the real one than the gap without.", "r²SCAN+rVV10 can choose the wrong magnetic order, or give one to a crystal that really has none."], "caution": "Some of these results are doubtful; see the notes after them.", "structure": {"cell": {"a": 5.301, "b": 7.673, "c": 14.76}, "sites": [["Rb", "2a", 0, 0, 0], ["Sr", "4j", 0.5, 0, 0.2911], ["U", "2c", 0.5, 0.5, 0], ["Se", "2d", 0.5, 0, 0.5], ["Se", "8l", 0, 0.2391, 0.3631]], "relaxed_in": "r²SCAN+rVV10", "starting_structure": "a calculated one from the Alexandria database"}, "values": {"neel_temperature_K": null}, "ground_state": {"method": "r²SCAN+rVV10", "program": "dft", "energy_above_hull_meV_per_atom": 87, "magnetic_order": "antiferromagnetic", "kind_of_order_is_decided_in_this_method": false}, "notes_on_the_results": {"notes": ["Because of the f moments of U, none of the figures below is given as a value.", "In this calculation it is an insulator. Its spins are U 1.04 μB, with what they induce around them. Spin–orbit coupling is left out, and the functional describes the f moments of U badly, so what follows may be far from the truth.", "The chief couplings in meV, each with the first atom's number of such neighbours and how their spins lie: U–U −5.32 (2 at 5.30 Å, opposed), −0.77 (2 at 7.67 Å, opposed), −0.10 (8 at 8.73 Å, half opposed). They are chosen by strength, number and nearness, and the strongest left out is U–U −0.28 (2 at 10.60 Å, parallel).", "All of one atom's couplings add up to: U +11.9 meV. In such a sum each counts as positive where it favours this order. The model fades them out between 7 and 14 Å, and each sum is of the faded ones, though the chief couplings are given whole. In the model, parallel spins lie 13 meV per spin above this order, with the structure held.", "In the model this order is stable against every small turn, so no spiral, canting or other order lies lower.", "In a classical Monte Carlo (UppASD) it orders at 13 K, against 46 K in mean field. In one direction its order has next to no stiffness, since its layers or chains are hardly coupled or since couplings cancel, and a lone layer or chain of such spins never quite orders. So the Monte Carlo's figure is only an estimate: the temperature at which the order spreads across the finite sample that was simulated, or across one of its layers. Whether and where the real crystal orders would depend on its anisotropy and on quantum fluctuations, which are left out. The Curie–Weiss temperature is −51 K for these classical spins.", "Magnons, by UppASD's linear spin-wave theory without anisotropy: their band is 23 meV wide, and long waves travel at 17 km/s in the fastest direction and 1.1 in the slowest.", "In our tests this response put near neighbours' couplings up to about 4 meV too far in favour of the order that it started from. With couplings as weak as these, that can decide whether the order is stable, and raise its temperature and its magnons' energies and speeds.", "The remaining notes are on the crystal's structure and ground state.", "The magnetic order is undecided, since the states that were compared may fill their orbitals differently."]}, "run_times": {"this_property": ["r²SCAN single point (18 atoms, 3×3×3 k-mesh, spin-polarised, light settings): 19 s on 16 vCPUs (Intel Xeon).", "r²SCAN single point with exchange couplings (18 atoms, 60 k-points, spin-polarised): 7.0 min on 32 vCPUs (Intel Xeon).", "UppASD, classical Heisenberg Monte Carlo temperature scan with the model's ground state and spin waves (2 spins and 38 couplings per cell, supercells of some thousands of spins): 19 s on 16 vCPUs (Intel Xeon).", "Together these used 3.9 vCPU-hours."]}}